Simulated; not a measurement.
{"material": "amorphous Si₂₃As₁₁Se₅₈Te₈", "nominal_atomic_percent": {"As": 11.0, "Se": 58.0, "Si": 23.0, "Te": 8.0}, "how_its_cells_were_made": "A learned potential (a NEP) cooled 6 melts of about 100 atoms (starting temperature 1200 K) at 0.7 K/ps, under 0.3 GPa, and another, PET-MAD, annealed them. VASP, in r²SCAN+rVV10 without spin, then relaxed each glass's atoms and volume at 0 K. The melts were cooled under a load, which was chosen to bring six trial glasses near their measured densities. So fast a quench leaves more disorder than a real glass has, and the composition may really crystallise or unmix.", "cell": "Number 2 of 6. One cell's values scatter about the glass's.", "atoms_in_the_cell": {"As": 12, "Se": 59, "Si": 23, "Te": 8}, "structure": {"method": "A learned potential's quench, last relaxed in r²SCAN+rVV10 by our DFT code.", "cubic_cell_side_angstrom": 14.809, "positions_angstrom": {"As": [[1.72, 10.14, 12.79], [1.18, 12.4, 11.82], [9.56, 12.34, 9.7], [10.39, 8.6, 8.32], [7.5, 11.34, 2.7], [7.24, 10.69, 7.51], [12.51, 14.57, 7.65], [13.58, 1.87, 7.03], [2.33, 2.51, 6.74], [6.28, 1.68, 7.95], [6.22, 6.1, 11.65], [9.99, 1.83, 8.37]], "Se": [[5.73, 4.05, 7.84], [2.39, 7.42, 0.26], [6.48, 1.43, 2.32], [8.94, 0.49, 14.22], [10.51, 0.5, 6.49], [8.07, 3.83, 13.66], [3.87, 10.79, 13.68], [13.38, 12.83, 6.26], [8.87, 9.8, 12.88], [12.27, 8.7, 11.34], [14.47, 8.3, 2.93], [8.6, 6.63, 11.32], [13.55, 12.45, 11.91], [0.77, 10.31, 5.69], [12.71, 0.36, 0.19], [3.3, 7.9, 4.27], [10.96, 12.15, 14.1], [10.21, 9.07, 5.94], [5.97, 12.08, 9.05], [7.31, 6.68, 5.45], [1.93, 13.85, 4.73], [0.14, 9.94, 9.48], [9.43, 10.03, 2.05], [4.56, 11.36, 5.4], [10.45, 14.04, 2.62], [2.35, 12.78, 8.01], [7.3, 12.28, 0.47], [2.29, 7.8, 7.95], [4.11, 4.36, 0.59], [4.58, 4.12, 4.42], [13.7, 0.93, 3.8], [10.12, 6.17, 7.96], [11.69, 11.46, 8.81], [0.11, 10.28, 14.59], [6.22, 7.09, 13.87], [5.36, 0.69, 5.88], [1.42, 13.68, 13.86], [10.43, 5.61, 4.23], [4.45, 1.3, 9.5], [1.14, 4.57, 6.43], [1.31, 4.85, 2.73], [9.86, 6.98, 0.13], [0.82, 7.05, 11.86], [2.66, 1.49, 2.45], [7.2, 5.28, 2.1], [8.1, 2.96, 5.02], [2.48, 10.7, 2.36], [4.22, 13.37, 1.44], [10.62, 3.53, 1.24], [13.92, 12.43, 2.64], [0.8, 4.02, 13.77], [12.12, 2.98, 8.64], [8.19, 9.24, 9.18], [8.75, 12.59, 7.47], [2.54, 4.61, 9.98], [13.41, 6.8, 0.14], [5.05, 14.08, 12.69], [6.12, 9.35, 2.6], [13.96, 6.35, 8.67]], "Si": [[14.19, 7.93, 10.33], [1.37, 5.76, 8.37], [9.12, 11.0, 0.02], [2.38, 11.93, 5.9], [8.22, 5.07, 4.11], [12.7, 14.32, 2.32], [0.29, 8.21, 0.71], [13.06, 10.73, 10.49], [9.91, 2.55, 14.09], [3.25, 3.66, 2.62], [6.0, 2.28, 4.39], [3.59, 13.02, 14.06], [8.39, 7.63, 13.36], [4.21, 9.91, 3.65], [4.51, 0.81, 1.32], [9.55, 6.9, 5.91], [8.93, 4.95, 0.64], [10.66, 14.16, 0.35], [14.49, 13.69, 4.46], [3.71, 3.25, 8.55], [14.23, 5.73, 13.12], [1.51, 9.26, 3.79], [1.97, 5.2, 0.56]], "Te": [[12.04, 5.16, 11.98], [4.95, 8.18, 10.78], [11.58, 2.46, 12.17], [3.67, 11.09, 9.4], [4.8, 7.47, 8.13], [4.52, 1.59, 13.7], [0.81, 1.26, 8.51], [9.88, 0.03, 10.4]]}}, "density": {"method": "The volume that VASP's r²SCAN+rVV10 gave after the learned potential's quench.", "known_error": "It was about 4% under the measured density in 32 chalcogenide glasses and films.", "g_per_cm3": 3.69}, "thermal_conductivity": {"method": "Calculated by the harmonic theory of Allen and Feldman, in r²SCAN+rVV10 without spin, by our plane-wave PAW DFT code. That relaxed the cell's atoms again at its volume, to 0.003 eV/Å, and found its force constants by perturbation theory, at 300 eV and Γ. They were interpolated to 4×4×4 wavevectors, with the long-ranged forces of the Born charges. A mode's diffusivity sums its couplings to the others by the heat flux, and we gave that sum's delta function a Gaussian's standard deviation of 0.44 meV, which is four spacings of the lower half of the modes. The modes have Bose–Einstein statistics, and the structure is frozen at every temperature. Anharmonicity, the long free paths of sound waves, any electrons' heat and a film's interfaces are left out.", "known_error": "It usually reads low, and it failed its check on changes. For about 35 chalcogenide glasses and films at room temperature, it gave a median of about 0.75 of the measured value, and 0.6 to 1.15 for eight in ten. Most bulk selenides read about 0.7, as did Ge₂Sb₂Te₅, the best-measured film, while one laboratory's films and two Te-rich glasses mostly read high. It followed the changes among bulk Ge–Ga–Se glasses, but among like tellurides it did worse than assuming none. Other temperatures are unchecked, and many such glasses soften or crystallise below 600 K.", "at_300_k_w_per_m_k": 0.127, "along_x_y_and_z_at_300_k_w_per_m_k": [0.114, 0.152, 0.113], "by_temperature_w_per_m_k": {"100 K": 0.107, "150 K": 0.116, "200 K": 0.121, "250 K": 0.124, "300 K": 0.127, "400 K": 0.129, "500 K": 0.13, "600 K": 0.131}}, "dielectric_response": {"method": "Perturbation theory in r²SCAN+rVV10 by our DFT code, on one shifted k-point, with the ions' part from the harmonic modes at Γ. One soft mode can dominate that part in a cell.", "known_error": "These weren't checked against measurements, and defect levels in a quenched cell's gap can inflate them. In 99 chalcogenide cells the electronic constant was a median 6% above that of a method in VASP, and the static one 9%.", "electronic_dielectric_constant": 5.51, "static_dielectric_constant": 7.04, "mean_born_charges_e": {"As": 1.29, "Se": -1.13, "Si": 2.29, "Te": -0.2}}, "run_times": ["r²SCAN+rVV10 relaxation, perturbation theory with a field and Allen–Feldman sums in our DFT code (102 atoms): 1,297 s on 16 vCPUs (AMD EPYC)."]}